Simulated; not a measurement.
{"title": "First ligand exchange, on hydroxylated monoclinic ZrO₂(001), with 7.5 bridging OH per nm²: ZrCp(NMe₂)₃ binds at O–H and loses NMe₂ as HNMe₂", "sort": "first ligand exchange", "process": "Steps of this sort occur in a precursor's half-cycle of atomic layer deposition. These molecules and this surface are one of many combinations that were calculated for comparison, and need not be a working process.", "equation": "O–H* + ZrCp(NMe₂)₃ → O–Zr(C₅H₅)(NMe₂)₂* + HNMe₂", "notation": "A star marks what is bound to the surface. Cp is cyclopentadienyl and NMe₂ is dimethylamido.", "surface": "hydroxylated monoclinic ZrO₂(001), with 7.5 bridging OH per nm²", "molecules": ["ZrCp(NMe₂)₃, (cyclopentadienyl)tris(dimethylamido)zirconium", "HNMe₂, dimethylamine"], "series": [{"series": "on several surfaces: ZrCp(NMe₂)₃ binds at X–H and loses NMe₂ as HNMe₂", "what_changes": "the surface", "here": "hydroxylated monoclinic ZrO₂(001), with 7.5 bridging OH per nm²"}, {"series": "on hydroxylated monoclinic ZrO₂(001), with 7.5 bridging OH per nm²: M(C₅H₅)(NMe₂)₃ binds at O–H and loses NMe₂ as HNMe₂", "what_changes": "the central atom M", "here": "Zr"}, {"series": "on hydroxylated monoclinic ZrO₂(001), with 7.5 bridging OH per nm²: a precursor of Zr binds at O–H and loses NMe₂ as HNMe₂", "what_changes": "the rest of the precursor", "here": "ZrCp(NMe₂)₃"}, {"series": "on hydroxylated monoclinic ZrO₂(001), with 7.5 bridging OH per nm²: ZrCp(NMe₂)₃ loses one NMe₂ after another, the first as it arrives from the gas", "what_changes": "the number of ligands already lost", "here": 0}], "method": {"slab": "The slab was cut from the bulk crystal, with 4 trilayers, of which the lowest is held. Water was split on it, at places that were sought with the learned potential PET-MAD and ranked in r²SCAN+rVV10. Its back has the same ending, which is held too. The cell has r²SCAN+rVV10's own lattice constants. For this record DFT relaxed all but the 36 held atoms of the slab's 120 (Zr₃₂H₁₆O₇₂), in a periodic cell of 10.26 by 10.46 Å at 90° (1.07 nm²) that is 30 Å high.", "dft": "Plane-wave PAW DFT in our DFT code, with a cutoff of 540 eV (around which the plane waves fade out), the Γ point alone, Gaussian smearing of 0.01 eV and a dipole correction. Each gas is one molecule in a box, at the same cutoff. Structures were converged on r²SCAN+rVV10's own forces, to 0.03 eV/Å unless a doubt says otherwise, by our optimiser, in which a learned potential only chooses the next point. Each energy is then a single point with a search for lower electronic states, magnetic ones included. The values in HSE06-D3(BJ), rev-vdW-DF2, RPBE and ωB97M-V are such single points on r²SCAN+rVV10's structures, and not those methods' own minima or saddles. RPBE has no dispersion term, so can put a state that dispersion binds, as it does a large adsorbed molecule, far too high. The values on a finer k-mesh are single points on the same structures. VASP 6.6.1 repeated r²SCAN+rVV10's single points, with its own PAW datasets and a cutoff of 600 eV.", "search": "Paths were searched with the potential PET-MAD (PET-MAD-S 1.6, learned from r²SCAN without spin), with D3(BJ) added. From 28 choices of reacting atoms it relaxed 224 poses with the bonds half made, tried to climb from 32 of them to saddles, and drove the bonds from 20 other starts, and found 38 paths, repeats included. The choices were of these sorts: at an OH bonded to two Zr, with that group's own hydrogen; at an OH bonded to two Zr, with the proton of a neighbour, an OH bonded to two Zr; at an O atom bonded to two Zr, with the proton of a neighbour, an OH bonded to two Zr; at an OH bonded to two Zr, with that group's own hydrogen, from a start that also touches an OH bonded to two Zr; at an OH bonded to two Zr, with that group's own hydrogen, from a start that also touches an O atom bonded to two Zr. A second learned potential made 190 further searches for saddles and relaxed 200 poses of the adsorbed gas. 9 of the lowest paths were then tried in DFT. The record gives one that runs downhill from the gas if there is one, and otherwise the lowest, preferring those without side reactions. Each saddle has a negative curvature in DFT, and was followed down on both sides. A lower path, or another reaction altogether, may exist. Any barrier between the gas and the path's start wasn't searched for in DFT.", "zero_point_terms": "They are harmonic, from the vibrations of 16 atoms at and around the reacting bonds, with all the others held. Each is for r²SCAN+rVV10's own states, and needn't suit a method whose value is between others. None is given for a value whose free molecule isn't wholly among those atoms.", "warnings": "The optimiser's points go through the program's interface for dynamics, which can warn of a trajectory's energy whenever the search jumps to an unrelated structure. A real change of electronic state at a given structure shows against its single point, and is then listed as a doubt."}, "known_errors": ["This sort of step missed our check against measurements. Against 4 measured apparent activation energies, of silanes with silica's OH and of water with Al–CH₃, with zero-point terms added, r²SCAN+rVV10 was off by 0.27 eV on average (31% of their mean size), and too low in 2. On the same structures the error was 0.26 eV (30%) in HSE06-D3(BJ), 0.28 eV (33%) in rev-vdW-DF2, 0.48 eV (56%) in RPBE. Of 5 differences over 0.3 eV between those cases, r²SCAN+rVV10 had the right sign in 3, and was off by 0.45 eV (55%) on average. One reference was measured in supercritical CO₂, and one is our slope through two measured rates. No barrier of a metal precursor, or on a nitride, was checked. As a rough test of energies, one molecule's ligand exchanges in r²SCAN+rVV10 released this share of a whole cycle's measured heat, which includes the film's condensation: 72% for Al₂O₃.", "In 97 random steps of this kind, searched with one potential, a second search with twice the tries found a path more than 0.1 eV lower, or one with no barrier, in 16, where barriers averaged 0.9 eV. Three slower ones hadn't ended, and neither search can find a mechanism that wasn't among its routes.", "On our structures, mostly of non-metals, VASP's single points repeated 133 of r²SCAN+rVV10's barriers to 0.008 eV on average (1% of their mean size), and 159 reaction energies to 0.012 eV (1%). A finer k-mesh moved such values by under 0.01 eV on average (under 1%), and by 0.17 eV at most.", "Energies are electronic ones, extrapolated to no smearing, with no zero-point, thermal or entropy terms and no spin–orbit coupling. They hold for this slab and coverage, and the slab's size wasn't varied for this case."], "doubts": ["Some of these results are doubtful; see the notes after them."], "reacting_bonds": {"site_and_mechanism": "at an O atom bonded to two Zr, with the proton of a neighbour, an OH bonded to two Zr", "bonds_to_form": ["H118–N142", "Zr121–O106"], "bonds_to_break": ["O115–H118"], "bonds_free_to_break_or_stay": ["Zr121–N142"]}, "outcome": "One saddle was found on the path.", "values": [{"quantity": "barrier", "definition": "The energy of the saddle less that of the path's start.", "eV": {"r²SCAN+rVV10": 0.11, "HSE06-D3(BJ)": 0.14, "rev-vdW-DF2": 0.1, "RPBE": 0.18, "ωB97M-V": 0.2, "r²SCAN+rVV10 on a finer k-mesh": 0.11, "r²SCAN+rVV10 in VASP": 0.11}, "agreement": "The slab's 4 methods with dispersion span 0.10 eV, or 91% of r²SCAN+rVV10's value.", "zero_point_term_to_add_eV": {"r²SCAN+rVV10": -0.08}}, {"quantity": "saddle's energy from the gas", "definition": "The energy of the saddle less that of the reactants apart. It's negative where the saddle lies below the gas's level.", "eV": {"r²SCAN+rVV10": -1.27, "HSE06-D3(BJ)": -1.42, "rev-vdW-DF2": -0.85, "RPBE": 2.31, "ωB97M-V": -1.34, "r²SCAN+rVV10 on a finer k-mesh": -1.26, "r²SCAN+rVV10 in VASP": -1.29}, "agreement": "The slab's 4 methods with dispersion agree on the sign, and span 0.57 eV, or 45% of r²SCAN+rVV10's value. RPBE, without dispersion, has the opposite sign to r²SCAN+rVV10."}, {"quantity": "reverse barrier", "definition": "The energy of the saddle less that of the path's end.", "eV": {"r²SCAN+rVV10": 0.21, "HSE06-D3(BJ)": 0.24, "rev-vdW-DF2": 0.23, "RPBE": 0.34, "ωB97M-V": 0.32, "r²SCAN+rVV10 on a finer k-mesh": 0.21, "r²SCAN+rVV10 in VASP": 0.21}, "agreement": "The slab's 4 methods with dispersion span 0.11 eV, or 52% of r²SCAN+rVV10's value.", "zero_point_term_to_add_eV": {"r²SCAN+rVV10": -0.16}}, {"quantity": "largest rise", "definition": "Each method's own largest rise from one state to a later one, between the reactants and the products, among the states that it calculated. In r²SCAN+rVV10 it's from the path's start to the saddle.", "eV": {"r²SCAN+rVV10": 0.11, "HSE06-D3(BJ)": 0.14, "rev-vdW-DF2": 0.1, "RPBE": 2.31, "ωB97M-V": 0.2, "r²SCAN+rVV10 on a finer k-mesh": 0.11, "r²SCAN+rVV10 in VASP": 0.11}, "agreement": "The slab's 4 methods with dispersion span 0.10 eV, or 91% of r²SCAN+rVV10's value.", "zero_point_term_to_add_eV": {"r²SCAN+rVV10": -0.08}}, {"quantity": "adsorption energy", "definition": "The energy of the path's start less that of the reactants apart. It's negative where the gas binds, before it reacts. Only places near the reacting sites were searched.", "eV": {"r²SCAN+rVV10": -1.38, "HSE06-D3(BJ)": -1.56, "rev-vdW-DF2": -0.95, "RPBE": 2.13, "ωB97M-V": -1.53, "r²SCAN+rVV10 on a finer k-mesh": -1.38, "r²SCAN+rVV10 in VASP": -1.41}, "agreement": "The slab's 4 methods with dispersion agree on the sign, and span 0.61 eV, or 44% of r²SCAN+rVV10's value. RPBE, without dispersion, has the opposite sign to r²SCAN+rVV10."}, {"quantity": "reaction energy", "definition": "The energy of the products apart less that of the reactants apart. It's negative where the step releases energy. The surface after was relaxed from this path's end, and may not be in its lowest form.", "eV": {"r²SCAN+rVV10": -1.69, "HSE06-D3(BJ)": -1.94, "rev-vdW-DF2": -1.37, "RPBE": 0.56, "ωB97M-V": -1.86, "r²SCAN+rVV10 on a finer k-mesh": -1.68, "r²SCAN+rVV10 in VASP": -1.7}, "agreement": "The slab's 4 methods with dispersion agree on the sign, and span 0.57 eV, or 34% of r²SCAN+rVV10's value. RPBE, without dispersion, has the opposite sign to r²SCAN+rVV10."}, {"quantity": "reaction energy to the lowest product found", "definition": "The same equation's energy, to the lowest product of a separate search over sites and conformers, which a learned potential proposed and DFT relaxed. No path to that product was calculated. This case's series take this value. Its route or site, before it relaxed: at an OH bonded to two Zr, with that group's own hydrogen, from a start that also touches an OH bonded to two Zr. In it O103 is bonded to Zr94, Zr121 and Zr99; O114 is bonded to H117, Zr97, Zr121 and Zr94.", "eV": {"r²SCAN+rVV10": -2.36, "HSE06-D3(BJ)": -2.53, "rev-vdW-DF2": -1.93, "RPBE": 0.26, "ωB97M-V": -2.63, "r²SCAN+rVV10 on a finer k-mesh": -2.35, "r²SCAN+rVV10 in VASP": -2.37}, "agreement": "The slab's 4 methods with dispersion agree on the sign, and span 0.70 eV, or 30% of r²SCAN+rVV10's value. RPBE, without dispersion, has the opposite sign to r²SCAN+rVV10."}, {"quantity": "reaction energy before anything leaves", "definition": "The energy of the path's end less that of the reactants apart.", "eV": {"r²SCAN+rVV10": -1.48, "HSE06-D3(BJ)": -1.66, "rev-vdW-DF2": -1.08, "RPBE": 1.97, "ωB97M-V": -1.65, "r²SCAN+rVV10 on a finer k-mesh": -1.47, "r²SCAN+rVV10 in VASP": -1.5}, "agreement": "The slab's 4 methods with dispersion agree on the sign, and span 0.58 eV, or 39% of r²SCAN+rVV10's value. RPBE, without dispersion, has the opposite sign to r²SCAN+rVV10."}, {"quantity": "desorption energy of what leaves", "definition": "The energy of the products apart less that of the path's end. It includes the surface's relaxation afterwards, and no barrier to it was searched for.", "eV": {"r²SCAN+rVV10": -0.21, "HSE06-D3(BJ)": -0.28, "rev-vdW-DF2": -0.29, "RPBE": -1.41, "ωB97M-V": -0.21, "r²SCAN+rVV10 on a finer k-mesh": -0.21, "r²SCAN+rVV10 in VASP": -0.2}, "agreement": "The slab's 4 methods with dispersion agree on the sign, and span 0.08 eV, or 38% of r²SCAN+rVV10's value. RPBE, without dispersion, has the same sign as r²SCAN+rVV10.", "zero_point_term_to_add_eV": {"r²SCAN+rVV10": -0.1}}], "rate_constants": {"about": "log₁₀ of rates in s⁻¹ over one saddle at one site, by harmonic transition-state theory. Each takes its method's energies, and r²SCAN+rVV10's quantum vibrations of the atoms that the zero-point terms cover, with those under 50 cm⁻¹ raised to that. The spread is that of the methods with dispersion. It isn't the whole error, since tunnelling, other paths, anharmonic motion and the other atoms' entropy are left out. None is given where a barrier is too low for the theory, or from a molecule that the method binds by under 3kT. They haven't been checked against measurements, and aren't rates of growth or etching.", "tables": [{"of": "From the path's start over the saddle. The molecule can desorb instead, so this doesn't rank gases by how readily they react.", "rates": [{"celsius": 100, "log10_per_second": {"r²SCAN+rVV10": null, "HSE06-D3(BJ)": 11.8, "rev-vdW-DF2": null, "RPBE": null, "ωB97M-V": 11.0}}, {"celsius": 200, "log10_per_second": {"r²SCAN+rVV10": null, "HSE06-D3(BJ)": 12.0, "rev-vdW-DF2": null, "RPBE": null, "ωB97M-V": 11.4}}, {"celsius": 300, "log10_per_second": {"r²SCAN+rVV10": null, "HSE06-D3(BJ)": 12.1, "rev-vdW-DF2": null, "RPBE": null, "ωB97M-V": 11.6}}, {"celsius": 400, "log10_per_second": {"r²SCAN+rVV10": null, "HSE06-D3(BJ)": 12.2, "rev-vdW-DF2": null, "RPBE": null, "ωB97M-V": 11.8}}]}]}, "states": {"about": "All of these are r²SCAN+rVV10's, unless a key names another method. An atom's number is its place in the cell, and a bonded neighbour is any atom within about 1.3 times the sum of the covalent radii, which at a saddle can be a mere contact. Energies count from the surface before the step, with any arriving gas far away. An imaginary wavenumber is from DFT's curvature along a direction that the optimiser's model gave, so its size is a lower limit. Stiff vibrations are the harmonic ones above 1300 cm⁻¹, of the atoms around the reacting bonds alone. A slab's gap and edges are those of the whole thin slab at its k-points, surface states and underside included, so they aren't the material's own. Where a molecule has no bound empty level, its LUMO is a state of its box. The dipole is the whole cell's, and is positive where its positive end is on top.", "in_order": [{"state": "the surface before the step", "is": "a minimum", "lengths_Å": {"O115–H118": 0.96}, "stiff_vibrations_per_cm": [3843], "bonded_neighbours_Å": {"O106": "Zr100 1.96, Zr96 2.02", "O115": "H118 0.96, Zr100 2.16, Zr95 2.22", "H118": "O115 0.96"}, "bader_charges_e": {"O106": -1.25, "O115": -1.28, "H118": 0.6}, "gap_eV": {"r²SCAN+rVV10": 4.4, "HSE06-D3(BJ)": 5.53}, "band_edges_from_the_vacuum_eV": {"r²SCAN+rVV10": {"highest_filled": -7.09, "lowest_empty": -2.69}, "HSE06-D3(BJ)": {"highest_filled": -7.85, "lowest_empty": -2.32}}, "dipole_e_Å": -0.02}, {"state": "the arriving gas", "is": "a molecule of ZrC₁₁H₂₃N₃", "lengths_Å": {"Zr121–N142": 2.07}, "bonded_neighbours_Å": {"Zr121": "N151 2.06, N133 2.06, N142 2.07, C125 2.54, C126 2.56, C124 2.57, C123 2.59, C122 2.59", "N142": "C141 1.44, C143 1.45, Zr121 2.07"}, "bader_charges_e": {"Zr121": 2.31, "N142": -1.25}, "homo_lumo_gap_eV": {"r²SCAN+rVV10": 3.54, "HSE06-D3(BJ)": 4.41}}, {"state": "the path's start", "is": "a minimum", "energy_eV": -1.38, "lengths_Å": {"H118–N142": 1.76, "Zr121–O106": 2.2, "O115–H118": 1.0, "Zr121–N142": 2.13}, "bonded_neighbours_Å": {"O106": "Zr96 2.13, Zr100 2.14, Zr121 2.20", "O115": "H118 1.00, Zr100 2.12, Zr95 2.14", "H118": "O115 1.00", "Zr121": "N151 2.09, N142 2.13, N133 2.40, O106 2.20, C123 2.57, C122 2.62, C124 2.63, C125 2.65, C126 2.67", "N142": "C143 1.46, C141 1.46, Zr121 2.13"}, "bader_charges_e": {"O106": -1.34, "O115": -1.3, "H118": 0.6, "Zr121": 2.37, "N142": -1.23, "sum over the atoms from the gas": 0.1}, "gap_eV": {"r²SCAN+rVV10": 2.28, "HSE06-D3(BJ)": 3.16}, "dipole_e_Å": 0.28, "other_bonds_since_the_reactants": "Zr100–N133 formed"}, {"state": "the saddle", "is": "a saddle", "energy_eV": -1.27, "lengths_Å": {"H118–N142": 1.31, "Zr121–O106": 2.13, "O115–H118": 1.2, "Zr121–N142": 2.24}, "angles_deg": {"O115–H118–N142": 167, "Zr121–N142–H118": 90, "N142–Zr121–O106": 105}, "imaginary_wavenumber_per_cm": 840, "bonded_neighbours_Å": {"O106": "Zr121 2.13, Zr96 2.14, Zr100 2.17", "O115": "H118 1.20, Zr100 2.06, Zr95 2.10", "H118": "O115 1.20, N142 1.31", "Zr121": "N151 2.09, N142 2.24, N133 2.38, O106 2.13, C123 2.57, C122 2.62, C125 2.62, C124 2.62, C126 2.64", "N142": "H118 1.31, C141 1.47, C143 1.47, Zr121 2.24"}, "bader_charges_e": {"O106": -1.34, "O115": -1.28, "H118": 0.56, "Zr121": 2.38, "N142": -1.21}, "gap_eV": {"r²SCAN+rVV10": 2.51, "HSE06-D3(BJ)": 3.4}, "dipole_e_Å": 0.47, "other_bonds_since_the_reactants": "Zr100–N133 formed"}, {"state": "the path's end", "is": "a minimum", "energy_eV": -1.48, "lengths_Å": {"H118–N142": 1.04, "Zr121–O106": 2.06, "O115–H118": 1.8, "Zr121–N142": 2.4}, "bonded_neighbours_Å": {"O106": "Zr121 2.06, Zr96 2.15, Zr100 2.20", "O115": "Zr100 1.99, Zr95 2.04", "H118": "N142 1.04", "Zr121": "O106 2.06, N151 2.07, N133 2.34, N142 2.40, C123 2.62, C125 2.62, C122 2.62, C126 2.63, C124 2.66", "N142": "H118 1.04, C141 1.47, C143 1.48, Zr121 2.40"}, "bader_charges_e": {"O106": -1.33, "O115": -1.26, "H118": 0.47, "Zr121": 2.38, "N142": -1.16}, "gap_eV": {"r²SCAN+rVV10": 2.68, "HSE06-D3(BJ)": 3.59}, "dipole_e_Å": 0.7, "other_bonds_since_the_reactants": "Zr100–N133 formed"}, {"state": "the surface after the step", "is": "a minimum", "lengths_Å": {"Zr121–O106": 2.15}, "bonded_neighbours_Å": {"O106": "Zr96 2.09, Zr100 2.12, Zr121 2.15", "O115": "Zr100 2.09, Zr95 2.11, Zr121 2.15", "Zr121": "N133 2.13, N151 2.17, O106 2.15, O115 2.15, C122 2.54, C123 2.56, C124 2.57, C126 2.58, C125 2.59"}, "bader_charges_e": {"O106": -1.32, "O115": -1.29, "Zr121": 2.41}, "gap_eV": {"r²SCAN+rVV10": 2.51, "HSE06-D3(BJ)": 3.44}, "band_edges_from_the_vacuum_eV": {"r²SCAN+rVV10": {"highest_filled": -4.86, "lowest_empty": -2.35}, "HSE06-D3(BJ)": {"highest_filled": -5.41, "lowest_empty": -1.98}}, "dipole_e_Å": 0.21, "other_bonds_since_the_reactants": "Zr100–N133 and O115–Zr121 formed"}, {"state": "the leaving gas", "is": "a molecule of C₂H₇N", "lengths_Å": {"H118–N142": 1.01}, "bonded_neighbours_Å": {"H118": "N142 1.01", "N142": "H118 1.01, C141 1.45, C143 1.45"}, "bader_charges_e": {"H118": 0.34, "N142": -1.03}, "homo_lumo_gap_eV": {"r²SCAN+rVV10": 5.15, "HSE06-D3(BJ)": 5.6}}]}, "structures": {"about": "Positions in Å of the reacting groups and the atoms that hold them, with the vacuum along +z. The slab is periodic in its plane, so two bonded atoms may be printed a cell apart. The minima and saddles are r²SCAN+rVV10's.", "the path's start": "Zr95 6.87 -2.46 15.57; Zr96 6.80 2.81 15.58; Zr100 8.97 0.22 16.07; O106 7.36 1.30 16.97; O115 8.08 -1.45 17.01; H118 7.83 -1.42 17.98; Zr121 7.32 1.03 19.16; C122 5.00 2.05 18.48; C123 5.63 2.96 19.36; C124 5.62 2.37 20.65; C125 5.06 1.09 20.54; C126 4.65 0.89 19.20; H127 4.82 2.22 17.43; H128 6.01 3.93 19.09; H129 6.01 2.82 21.55; H130 4.93 0.38 21.35; H131 4.12 0.04 18.82; C132 10.24 -0.55 18.97; N133 9.52 0.56 18.33; C134 10.37 1.73 18.63; H135 10.31 -0.39 20.05; H136 9.75 -1.51 18.78; H137 11.27 -0.62 18.60; H138 11.37 1.61 18.20; H139 10.49 1.83 19.71; H140 9.96 2.67 18.27; C141 7.82 -1.59 20.70; N142 7.11 -1.06 19.55; C143 5.96 -1.93 19.31; H144 7.16 -1.67 21.58; H145 8.22 -2.59 20.50; H146 8.66 -0.95 20.99; H147 6.29 -2.97 19.21; H148 5.23 -1.88 20.14; H149 5.45 -1.65 18.39; C150 8.29 1.55 22.08; N151 8.37 1.97 20.70; C152 8.68 3.38 20.61; H153 7.73 2.27 22.70; H154 9.28 1.44 22.53; H155 7.78 0.58 22.18; H156 7.98 3.98 21.23; H157 9.70 3.60 20.97; H158 8.60 3.75 19.59", "the saddle": "Zr95 6.89 -2.44 15.59; Zr96 6.80 2.82 15.57; Zr100 8.95 0.18 16.07; O106 7.36 1.32 17.00; O115 8.02 -1.41 17.02; H118 7.72 -1.39 18.18; Zr121 7.33 1.01 19.11; C122 4.98 1.99 18.50; C123 5.59 2.88 19.41; C124 5.62 2.24 20.67; C125 5.12 0.94 20.52; C126 4.69 0.79 19.17; H127 4.79 2.20 17.46; H128 5.94 3.88 19.18; H129 6.00 2.67 21.58; H130 5.02 0.20 21.30; H131 4.18 -0.06 18.76; C132 10.29 -0.58 18.92; N133 9.52 0.53 18.33; C134 10.33 1.72 18.63; H135 10.37 -0.45 20.01; H136 9.84 -1.54 18.70; H137 11.32 -0.59 18.54; H138 11.30 1.67 18.13; H139 10.52 1.79 19.71; H140 9.84 2.65 18.36; C141 7.88 -1.76 20.50; N142 7.16 -1.21 19.35; C143 5.95 -2.03 19.19; H144 7.22 -1.83 21.37; H145 8.26 -2.76 20.28; H146 8.73 -1.14 20.78; H147 6.23 -3.08 19.11; H148 5.26 -1.91 20.03; H149 5.43 -1.75 18.27; C150 8.32 1.40 22.00; N151 8.36 1.94 20.66; C152 8.64 3.35 20.66; H153 7.75 2.05 22.69; H154 9.32 1.29 22.43; H155 7.85 0.42 22.03; H156 7.96 3.90 21.33; H157 9.67 3.57 21.00; H158 8.53 3.78 19.66", "the path's end": "Zr95 6.90 -2.43 15.60; Zr96 6.80 2.83 15.57; Zr100 8.92 0.14 16.08; O106 7.35 1.35 17.03; O115 7.95 -1.34 16.97; H118 7.81 -1.57 18.75; Zr121 7.34 1.00 19.06; C122 4.94 1.91 18.52; C123 5.50 2.82 19.44; C124 5.59 2.17 20.69; C125 5.16 0.84 20.52; C126 4.73 0.68 19.16; H127 4.74 2.14 17.48; H128 5.80 3.84 19.22; H129 5.98 2.59 21.60; H130 5.10 0.09 21.29; H131 4.25 -0.18 18.75; C132 10.22 -0.71 18.94; N133 9.51 0.44 18.39; C134 10.39 1.59 18.69; H135 10.31 -0.63 20.04; H136 9.73 -1.66 18.68; H137 11.24 -0.77 18.56; H138 11.36 1.46 18.22; H139 10.54 1.69 19.76; H140 9.97 2.54 18.35; C141 7.81 -1.83 20.82; N142 7.21 -1.34 19.57; C143 5.99 -2.13 19.31; H144 7.11 -1.65 21.64; H145 8.01 -2.91 20.76; H146 8.75 -1.32 21.03; H147 6.23 -3.20 19.30; H148 5.25 -1.93 20.09; H149 5.58 -1.85 18.34; C150 8.49 1.60 21.77; N151 8.34 2.15 20.45; C152 8.57 3.57 20.42; H153 7.96 2.19 22.54; H154 9.55 1.54 22.08; H155 8.09 0.58 21.83; H156 7.90 4.10 21.13; H157 9.60 3.82 20.69; H158 8.38 3.97 19.42"}, "notes_on_the_results": {"doubts": ["What leaves is still bonded at the path's end (Zr121–N142), yet its leaving costs little or nothing. The surface's rearrangement afterwards probably hides that cost, so the desorption energy and the largest rise may be far too low."]}, "run_times": ["search for the step's paths with the learned potential PET-MAD and D3(BJ) (158 atoms): 8,163 s on 16 vCPUs (AMD EPYC).", "first guesses at the step's saddles with the learned potential PET-MAD and D3(BJ) (158 atoms): 906 s on 16 vCPUs (AMD EPYC).", "searches for saddles and their ends with a learned potential, and not DFT, 3 runs (158 atoms): 33 to 306 s each on one shared H100.", "relaxations with a learned potential, and not DFT, 2 runs (148 to 158 atoms): 47 to 76 s each on one shared H100.", "checks of the proposed structures with the learned potential PET-MAD and D3(BJ), 2 runs (158 atoms): 118 to 1,333 s each on 8 vCPUs (AMD EPYC).", "r²SCAN+rVV10 relaxation in our DFT code, with the learned potential PET-MAD choosing the steps, 10 runs (120 to 158 atoms): 65 to 226 s each on 16 vCPUs (AMD EPYC, Intel Xeon).", "r²SCAN+rVV10 single point in our DFT code, with a search for lower electronic states, 15 runs (120 to 158 atoms): 78 to 652 s each on 16 vCPUs (AMD EPYC, AMD EPYC 9R45, Intel Xeon, Intel Xeon 6975P-C).", "r²SCAN+rVV10 relaxation of a molecule in our DFT code, with the learned potential PET-MAD choosing the steps (38 atoms): 38 s on 16 vCPUs (AMD EPYC).", "r²SCAN+rVV10 single point of a molecule in our DFT code, with a search for lower electronic states, 2 runs (38 atoms): 39 to 161 s each on 16 vCPUs (AMD EPYC, Intel Xeon).", "r²SCAN+rVV10 search for saddles and their ends in our DFT code, with the learned potential PET-MAD choosing the steps (158 atoms): 1,879 s on 16 vCPUs (Intel Xeon).", "search for the lowest product with the learned potential PET-MAD and D3(BJ) (158 atoms): 1,026 s on 16 vCPUs (AMD EPYC).", "r²SCAN+rVV10 relaxation of a molecule in our DFT code, with the learned potential PET-MAD choosing the steps, 2 runs (10 atoms): 24 to 35 s each on 8 vCPUs (AMD EPYC).", "r²SCAN+rVV10 single point of a molecule in our DFT code, with a search for lower electronic states, 3 runs (10 atoms): 23 to 62 s each on 8 vCPUs (AMD EPYC, Intel Xeon).", "rev-vdW-DF2 single point in our DFT code, with a search for lower electronic states, 2 runs (120 to 148 atoms): 46 to 67 s each on 16 vCPUs (AMD EPYC).", "RPBE single point in our DFT code, with a search for lower electronic states, 2 runs (120 to 148 atoms): 32 to 59 s each on 16 vCPUs (AMD EPYC, Intel Xeon).", "HSE06-D3(BJ) single point in our DFT code, with a search for lower electronic states (148 atoms): 389 s on 16 vCPUs (AMD EPYC).", "ωB97M-V single point in our DFT code, with a search for lower electronic states (148 atoms): 1,311 s on 16 vCPUs (AMD EPYC).", "rev-vdW-DF2 single point of a molecule in our DFT code, with a search for lower electronic states (38 atoms): 43 s on 16 vCPUs (Intel Xeon).", "RPBE single point of a molecule in our DFT code, with a search for lower electronic states (38 atoms): 23 s on 16 vCPUs (Intel Xeon).", "HSE06-D3(BJ) single point of a molecule in our DFT code, with a search for lower electronic states (38 atoms): 10 s on one H200.", "ωB97M-V single point of a molecule in our DFT code, with a search for lower electronic states (38 atoms): 20 s on one H200.", "rev-vdW-DF2 single point of a molecule in our DFT code, with a search for lower electronic states (10 atoms): 57 s on 8 vCPUs (AMD EPYC).", "RPBE single point of a molecule in our DFT code, with a search for lower electronic states (10 atoms): 26 s on 8 vCPUs (Intel Xeon).", "HSE06-D3(BJ) single point of a molecule in our DFT code, with a search for lower electronic states (10 atoms): 36 s on 8 vCPUs (AMD EPYC).", "ωB97M-V single point of a molecule in our DFT code, with a search for lower electronic states (10 atoms): 87 s on 8 vCPUs (AMD EPYC).", "HSE06-D3(BJ) single point in our DFT code, with a search for lower electronic states (120 atoms): 15 s on one H100.", "ωB97M-V single point in our DFT code, with a search for lower electronic states (120 atoms): 39 s on one H200.", "rev-vdW-DF2 single points on 4 structures in our DFT code, with a search for lower electronic states (158 atoms): 429 s on 16 vCPUs (Intel Xeon).", "RPBE single points on 4 structures in our DFT code, with a search for lower electronic states (158 atoms): 184 s on 16 vCPUs (Intel Xeon 6975P-C).", "HSE06-D3(BJ) single points on 4 structures in our DFT code, with a search for lower electronic states (158 atoms): 69 s on one H100.", "ωB97M-V single points on 4 structures in our DFT code, with a search for lower electronic states (158 atoms): 5,487 s on 16 vCPUs (AMD EPYC).", "r²SCAN+rVV10 single points on 4 structures in our DFT code, with a search for lower electronic states (158 atoms): 1,039 s on 16 vCPUs (AMD EPYC).", "r²SCAN+rVV10 force constants by finite differences in our DFT code, 6 runs (38 to 158 atoms): 366 to 1,483 s each on 16 vCPUs (AMD EPYC, Intel Xeon).", "r²SCAN+rVV10 force constants by finite differences in our DFT code (10 atoms): 356 s on 8 vCPUs (Intel Xeon)."]}